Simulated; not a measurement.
{"formula": "KSi2P3", "space_group": "C2/c", "property": "an insulator's quasiparticle gap, as photoemission measures it", "method": {"name": "G₀W₀, starting from the crystal as relaxed in r²SCAN", "program": "dft", "settings": {"start": "PBE"}, "as_run": ["G₀W₀ from PBE, by the DFT code, on the structure that r²SCAN relaxed in the DFT code, with the screening's full dependence on frequency and without spin–orbit coupling or phonons."], "by_quantity": ["band gap, least direct gap: G₀W₀ from PBE"], "in_general": "One step of many-body perturbation theory corrects a starting functional's band edges for screened exchange and correlation. Excitons, phonons and spin–orbit coupling, which usually lower absorption edges, are left out. Started from r²SCAN it averaged 0.1 eV above 24 simple solids' measured gaps, and started from HSE06 0.3, scattering by 0.2. From r²SCAN, shallow filled d levels left gaps too narrow, by 1.4 eV in CuCl and 0.5 in ZnO, probably partly because our basis is incomplete. The DFT code calculates the quasiparticle levels. Our own scripts extrapolate them in plane waves and k-points, interpolate the corrections onto the crystal's denser bands, and for heavy atoms may estimate spin–orbit coupling from its effect in r²SCAN.", "caveats": ["One step of GW depends on its start. From PBE it usually leaves gaps too narrow, most with shallow filled d levels, or where it more than doubles PBE's gap."]}, "notes": ["G₀W₀ from PBE, by the DFT code, on the structure that r²SCAN relaxed in the DFT code, with the screening's full dependence on frequency and without spin–orbit coupling or phonons."], "values": {"band_gap_by_G₀W₀_from_PBE_in_eV": 1.86, "least_direct_gap_by_G₀W₀_from_PBE_in_eV": 1.94, "excess_of_the_least_direct_gap_over_the_band_gap_by_G₀W₀_from_PBE_in_eV": 0.08}, "structure": {"cell": {"a": 10.17, "b": 10.169, "c": 21.15, "beta": 96.91}, "sites": [["K", "8f", 0.0791, 0.1877, 0.0678], ["K", "8f", 0.1703, 0.4371, 0.432], ["Si", "4e", 0, 0.0605, 0.25], ["Si", "4e", 0, 0.5643, 0.25], ["Si", "8f", 0.0311, 0.1876, 0.874], ["Si", "8f", 0.2191, 0.4376, 0.6265], ["Si", "8f", 0.2481, 0.1876, 0.75], ["P", "8f", 0.0786, 0.3129, 0.5637], ["P", "8f", 0.1019, 0.4306, 0.185], ["P", "8f", 0.1155, 0.0554, 0.6838], ["P", "8f", 0.1345, 0.1942, 0.3151], ["P", "8f", 0.1487, 0.3197, 0.8162], ["P", "8f", 0.1719, 0.0624, 0.9364]], "relaxed_in": "r²SCAN", "starting_structure": "a measured one from the Crystallography Open Database"}, "notes_on_the_results": {"notes": ["Band gap by G₀W₀: 1.86 eV, indirect, from the zone-boundary point k = (0.5, 0.5, 0) to Γ. The least direct gap is 1.94 eV, at Γ. Here k is in the reciprocal axes of the conventional cell.", "In PBE, G₀W₀'s two edge states lie 1.00 eV apart. With bare exact exchange in place of PBE's exchange and correlation they would lie 6.9 eV apart, so screening takes back 5.0 eV. The quasiparticles' weights Z are 0.74 at the top and 0.78 at the bottom.", "Convergence: 16 k-points, with the screening and the empty bands cut off at 100 eV, give an unconverged 1.76 eV. Extrapolating the mesh, from 4 and 16 points, changes that by 0.00 eV. Extrapolating the basis, by runs with harder PAW files and cutoffs of up to 220 eV on a coarser mesh, and by a remainder that is fitted to higher cutoffs in small cells, changes it by +0.10 eV. The numerical error is about ±0.06 eV, mostly from the basis."], "on_the_method": {"caveats": ["The numerical error is about ±0.06 eV, mostly from the basis."], "uncertainty_of_the_calculation": {"band gap": "0.06 eV"}}}, "run_times": {"this_calculation": ["G₀W₀@PBE quasiparticle energies with their ground state, 2 runs (48 atoms, 2 k-points): 16 min (2,593 bands, 100 eV screening cutoff) and 43 min (2,781 bands, 105 eV screening cutoff) on 16 vCPUs (Intel Xeon).", "G₀W₀@PBE quasiparticle energies with their ground state, 4 runs (48 atoms): from 13 min (4 k-points, 2,593 bands, 100 eV screening cutoff) to 2.4 h (2 k-points, 8,173 bands, 220 eV screening cutoff) on 60 vCPUs (AMD EPYC), summing to 4.2 h.", "G₀W₀@PBE quasiparticle energies with their ground state, out of memory (48 atoms, 2 k-points, 260 eV screening cutoff): 6 s on 60 vCPUs (AMD EPYC).", "r²SCAN single point with band energies (48 atoms, 15 k-points, bands at 3 k-points): 9 s on 16 vCPUs (AMD EPYC).", "Together these used 269 vCPU-hours."]}}